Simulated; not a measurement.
{"formula": "ScCrNi4", "space_group": "F-43m", "property": "relaxed structure and formation energy", "method": {"name": "r²SCAN", "program": "dft", "known_error": "On magnetic metals in our tests, it missed measured formation enthalpies by 0.08 eV per atom and volumes by 2% on average. Its competing phases and elements may have used any of our builds. Put on one zero, their energies agreed within 0.13 meV per atom in nine of ten, but about one magnetic run in fifty ended in another state."}, "notes": ["A learned potential took the relaxation's first steps, and DFT finished it. No distortion of lower symmetry was looked for, except any that an order of spins or orbitals brings, so the crystal may be unstable against one.", "The hull is built from a list of measured and predicted phases of these elements, in the same method. Most of those were relaxed by a learned potential and then loosely by DFT, which in a few left the potential's cell as it was.", "In our tests the cohesive energies of 22 transition metals missed by 0.4 eV per atom on average, and a compound carries its elements' errors in proportion.", "The states at the Fermi level are averaged over about 0.1 eV.", "Our list of phases has no other structure of this formula, so none was compared.", "r²SCAN puts the magnetic metals Cr, Fe and Co too low in energy beside many of their compounds, so one that has been made can seem unstable, most of all where that element is among its competing phases. In our tests, the formation energies of CoSb, Co₂P, Zr₂Co, HfCo₂, FeGe, FeSi and Cr₃Si lay about 0.1 to 0.2 eV per atom above measured ones, but those of Pt's alloys with Cr or Fe (CrPt₃, FePt, FePt₃ and Fe₃Pt) lay about as far below.", "r²SCAN can give a metal moments that are too large, or that the real one lacks, and can choose the wrong order."], "caution": "Some of these results are doubtful; see the notes after them.", "structure": {"cell": {"a": 6.738}, "sites": [["Sc", "4a", 0, 0, 0], ["Cr", "4c", 0.25, 0.25, 0.25], ["Ni", "16e", 0.6245, 0.6245, 0.6245]], "relaxed_in": "r²SCAN", "before_relaxation": {"source": "a calculated one from the Alexandria database", "space_group": "F-43m", "cell": {"a": 6.785}, "sites": [["Sc", "4a", 0, 0, 0], ["Cr", "4c", 0.25, 0.25, 0.25], ["Ni", "16e", 0.6245, 0.6245, 0.6245]]}}, "values": {"formation_energy_eV_per_atom": -0.253, "energy_above_hull_meV_per_atom": 21, "cohesive_energy_eV_per_atom": 4.61, "band_gap_eV": 0.0, "states_at_fermi_level_per_eV_per_atom": 0.78, "unenhanced_sommerfeld_coefficient_mJ_per_K2_per_mol_of_atoms": 1.83, "density_g_per_cm3": 7.2, "volume_Å3_per_atom": 12.75, "magnetic_order": "ferromagnetic", "kind_of_order_is_decided_in_this_method": false, "net_moment_μB_per_formula_unit": 5.68, "dimensions_of_bonding": 3, "is_polar": false, "nearest_neighbours_Å": {"Ni–Ni": 2.37, "Cr–Ni": 2.79, "Sc–Ni": 2.79}, "neighbours": {"Sc": "12 Ni at 2.79 Å and 4 Cr at 2.92 Å", "Cr": "12 Ni at 2.79 Å and 4 Sc at 2.92 Å", "Ni": "6 Ni (3 at 2.37 and 3 at 2.39 Å), 3 Cr at 2.79 Å and 3 Sc at 2.79 Å [icosahedron]"}, "lowest_mixture_of_other_formulas": [{"formula": "ScNi4", "space_group": "C2/m", "share_of_atoms": 0.833, "formation_energy_eV_per_atom": -0.329, "structure_is_by_analogy": true}, {"formula": "Cr", "share_of_atoms": 0.167}], "energy_above_that_mixture_meV_per_atom": 21}, "notes_on_the_results": {"notes": ["The formation energy is relative to hcp Sc (ferromagnetic in r²SCAN, unlike the real metal; the moments lower that metal by about 40 meV per Sc atom), antiferromagnetic bcc Cr and ferromagnetic fcc Ni.", "The magnetic order is undecided, since the lowest states are too close to rank with confidence."]}, "run_times": {"relaxation_and_ground_state": ["The learned potential PET-OMat, first guess at the structure, which DFT may not use (6 atoms): 11 s on 4 vCPUs (AMD EPYC).", "r²SCAN single point, 7 runs (spin-polarised): from 6 s (6 atoms, 8×8×8 k-mesh, light settings) to 28 s (12 atoms, 256 k-points, light settings) on 4 vCPUs (Intel Xeon), summing to 2.0 min.", "r²SCAN single point, 4 runs (spin-polarised): from 32 s (24 atoms, 128 k-points, light settings) to 2.5 min (24 atoms, 432 k-points) on 16 vCPUs (Intel Xeon), summing to 4.4 min.", "r²SCAN relaxation (6 atoms, 8×8×8 k-mesh, spin-polarised, 5 steps): 13 s on 4 vCPUs (Intel Xeon).", "r²SCAN relaxation, 2 runs (spin-polarised): 35 s (12 atoms, 256 k-points, 6 steps) and 2.4 min (24 atoms, 128 k-points, 4 steps) on 16 vCPUs (Intel Xeon).", "r²SCAN single point with band energies (6 atoms, 12×12×12 k-mesh, bands at 108 k-points, spin-polarised): 43 s on 4 vCPUs (Intel Xeon).", "Together these used 2.2 vCPU-hours."]}}